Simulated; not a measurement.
{"formula": "Ca11Fe2N10", "space_group": "Cm", "property": "Bader charges", "method": {"name": "r²SCAN, with Bader's analysis of the density", "program": "our DFT code", "known_error": "In our tests on over 100 crystals, our DFT code's and VASP's mean charges of an element differed by 0.01 e in the median, and by about 0.3 e at most, in perchlorates, where our DFT code's match a calculation with all the electrons."}, "notes": ["Sites are numbered by element in the order of the structure's list, and are given only where an element's atoms differ by 0.05 e or more.", "A Bader charge is not an oxidation state: in a salt it's usually smaller, and in an alloy it also counts how the atoms share the space.", "Our own script averages the atoms' charges, and gives any maximum of the density on a bond between two like atoms of a non-metal or metalloid to those atoms.", "The remaining notes are on the crystal's structure and ground state.", "r²SCAN can choose the wrong magnetic order, or give one to a crystal that really has none."], "caution": "The crystal's structure or ground state is in some doubt; see the notes after the results.", "structure": {"cell": {"a": 6.299, "b": 10.379, "c": 12.312, "beta": 94.23}, "sites": [["Ca", "2a", 0, 0, 0], ["Ca", "2a", -0.201, 0, 0.6349], ["Ca", "2a", 0.2263, 0, 0.256], ["Ca", "4b", 0.2058, 0.2082, 0.5021], ["Ca", "4b", 0.3261, 0.3067, 0.2484], ["Ca", "4b", 0.4046, 0.1952, 1.0167], ["Ca", "4b", 0.2531, 0.1994, 0.7562], ["Fe", "2a", 0.6388, 0, 0.3856], ["Fe", "2a", 0.5814, 0, 0.8781], ["N", "2a", 0.3119, 0, 0.8886], ["N", "2a", 0.9039, 0, 0.3644], ["N", "4b", 0.1147, 0.1661, 0.1318], ["N", "4b", -0.0391, 0.1978, 0.6321], ["N", "4b", 0.2128, 0.3578, 0.9023], ["N", "4b", 0.5015, 0.1433, 0.3692]], "relaxed_in": "r²SCAN", "starting_structure": "a calculated one from the Materials Project"}, "values": {"mean_charges_e": {"Ca": 1.43, "Fe": 0.88, "N": -1.75}, "charges_of_unlike_sites_e": {"N1": -1.58, "N2": -1.52, "N3": -2.02, "N4": -2.01, "N5": -1.56, "N6": -1.6}, "mean_basin_volumes_Å3": {"Ca": 14.1, "Fe": 16.5, "N": 21.3}}, "ground_state": {"method": "r²SCAN", "program": "our DFT code", "energy_above_hull_meV_per_atom": 38, "magnetic_order": "ferrimagnetic", "kind_of_order_is_decided_in_this_method": false}, "notes_on_the_results": {"notes": ["The remaining notes are on the crystal's structure and ground state.", "The crystal's relaxation moved far from the starting structure.", "The magnetic order is undecided, since the lowest states are too close to rank with confidence. Its opposed Fe moments are equal, as in an antiferromagnet, and it counts as ferrimagnetic only because no symmetry relates their sites.", "The gap depends on the order: in r²SCAN and on the same k-points, another state, with a net moment of 4.0 μB per formula unit, has a gap that is 0.06 eV narrower.", "Without a U, the gap in r²SCAN of a compound with moments on an open d shell can be several times too narrow."]}, "run_times": {"this_property": ["Our DFT code, r²SCAN single point with Bader charges (23 atoms, 96 k-points, spin-polarised): 60 s on 16 vCPUs (AMD EPYC)."]}}